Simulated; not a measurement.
{"series": "Zr on In's site in different crystals, at a charge of +1, as a scatterer of heat", "what_changes": "the host, in order of its own conductivity", "about": "These values are gathered from the members' own records, and the series may have further members that aren't given here. A pair of members is compared in the methods that have both. The methods disagree on it if two put it in opposite orders, each by more than any stated margin, and it's otherwise too close to tell if one is within that margin. Signs are counted likewise. A percentage is null where the mean size is within the margin. Agreement between methods doesn't show that they're right.", "quantities": [{"quantity": "the thermal resistivity that 1e20 defects per cm³ add at 300 K, in m K/kW", "methods_and_checks": ["Each value is from VASP's force constants in that method, our T-matrix for one defect, and phono3py's Boltzmann equation, with our own sum over the three lowest branches. HSE06 and PBEsol take part of their force constants from r²SCAN, so the three aren't independent. Scattering by free carriers is left out, and for dopants that give them the measured added resistivity is typically four times r²SCAN's. For other impurities r²SCAN's is typically off by a factor of 1.6, either way. Both missed our pass mark of 1.5. Defects nearly always lower the conductivity, so the tally of signs says little here."], "members": [{"member": "In2O3", "note": "It's at 24d (0.2838, 0, 0.25).", "r²SCAN": 1.94, "HSE06": 1.88, "PBEsol": 2.13}, {"member": "ordered InGaZnO4", "r²SCAN": 2.15, "HSE06": 3.42, "PBEsol": 2.13}, {"member": "InAs", "r²SCAN": 20.6, "HSE06": 20.0, "PBEsol": 31.0}, {"member": "InP", "r²SCAN": 16.6, "HSE06": 15.9, "PBEsol": 22.8}, {"member": "InN", "r²SCAN": 3.8, "HSE06": 3.58, "PBEsol": 3.88}], "agreement": {"all methods": {"on_each_member's_sign": {"agree": 5, "disagree": 0}, "on_each_pair's_order": {"agree": 9, "disagree": 0, "too_close_to_tell": 1}}, "HSE06 against r²SCAN": {"on_each_member's_sign": {"agree": 5, "disagree": 0}, "on_each_pair's_order": {"agree": 10, "disagree": 0}, "mean_difference": -0.062, "mean_absolute_difference_as_percent_of_the_mean_size": 6.3, "mean_absolute_difference_in_changes_between_members_as_percent_of_their_mean_size": 8.7}, "PBEsol against r²SCAN": {"on_each_member's_sign": {"agree": 5, "disagree": 0}, "on_each_pair's_order": {"agree": 9, "disagree": 0, "too_close_to_tell": 1}, "mean_difference": 3.37, "mean_absolute_difference_as_percent_of_the_mean_size": 37.5, "mean_absolute_difference_in_changes_between_members_as_percent_of_their_mean_size": 52.1}}}, {"quantity": "the fall in the conductivity, as a mean over directions, at 300 K with 1e20 defects per cm³, in per cent", "methods_and_checks": ["Each value is from VASP's force constants in that method, our T-matrix for one defect, and phono3py's Boltzmann equation, with our own sum over the three lowest branches. HSE06 and PBEsol take part of their force constants from r²SCAN, so the three aren't independent. Scattering by free carriers is left out, and for dopants that give them the measured added resistivity is typically four times r²SCAN's. For other impurities r²SCAN's is typically off by a factor of 1.6, either way. Both missed our pass mark of 1.5. Defects nearly always lower the conductivity, so the tally of signs says little here."], "members": [{"member": "In2O3", "note": "It's at 24d (0.2838, 0, 0.25).", "r²SCAN": 2.4, "HSE06": 2.3, "PBEsol": 2.5}, {"member": "ordered InGaZnO4", "r²SCAN": 5.0, "HSE06": 8.0, "PBEsol": 4.7}, {"member": "InAs", "r²SCAN": 34.2, "HSE06": 36.3, "PBEsol": 40.1}, {"member": "InP", "r²SCAN": 51.2, "HSE06": 52.8, "PBEsol": 54.5}, {"member": "InN", "r²SCAN": 30.2, "HSE06": 31.4, "PBEsol": 29.7}], "agreement": {"margin": 1.0, "all methods": {"on_each_member's_sign": {"agree": 5, "disagree": 0}, "on_each_pair's_order": {"agree": 10, "disagree": 0}}, "HSE06 against r²SCAN": {"on_each_member's_sign": {"agree": 5, "disagree": 0}, "on_each_pair's_order": {"agree": 10, "disagree": 0}, "mean_difference": 1.56, "mean_absolute_difference_as_percent_of_the_mean_size": 6.5, "mean_absolute_difference_in_changes_between_members_as_percent_of_their_mean_size": 5.6}, "PBEsol against r²SCAN": {"on_each_member's_sign": {"agree": 5, "disagree": 0}, "on_each_pair's_order": {"agree": 10, "disagree": 0}, "mean_difference": 1.7, "mean_absolute_difference_as_percent_of_the_mean_size": 8.2, "mean_absolute_difference_in_changes_between_members_as_percent_of_their_mean_size": 12.9}}}, {"quantity": "the guest's mean stiffness against being moved alone, as a change in per cent from that of the atom that it replaces", "methods_and_checks": ["Each value is from VASP's force constants in that method, our T-matrix for one defect, and phono3py's Boltzmann equation, with our own sum over the three lowest branches. HSE06 and PBEsol take part of their force constants from r²SCAN, so the three aren't independent. Scattering by free carriers is left out, and for dopants that give them the measured added resistivity is typically four times r²SCAN's. For other impurities r²SCAN's is typically off by a factor of 1.6, either way. Both missed our pass mark of 1.5."], "members": [{"member": "In2O3", "note": "It's at 24d (0.2838, 0, 0.25).", "r²SCAN": 35.0, "HSE06": 37.0, "PBEsol": 35.0}, {"member": "ordered InGaZnO4", "r²SCAN": 12.0, "HSE06": 12.0, "PBEsol": 15.0}, {"member": "InAs", "r²SCAN": 45.0, "HSE06": 41.0, "PBEsol": 46.0}, {"member": "InP", "r²SCAN": 42.0, "HSE06": 40.0, "PBEsol": 43.0}, {"member": "InN", "r²SCAN": 59.0, "HSE06": 58.0, "PBEsol": 60.0}], "agreement": {"margin": 2.0, "all methods": {"on_each_member's_sign": {"agree": 5, "disagree": 0}, "on_each_pair's_order": {"agree": 9, "disagree": 0, "too_close_to_tell": 1}}, "HSE06 against r²SCAN": {"on_each_member's_sign": {"agree": 5, "disagree": 0}, "on_each_pair's_order": {"agree": 9, "disagree": 0, "too_close_to_tell": 1}, "mean_difference": -1.0, "mean_absolute_difference_as_percent_of_the_mean_size": 4.7, "mean_absolute_difference_in_changes_between_members_as_percent_of_their_mean_size": 13.5}, "PBEsol against r²SCAN": {"on_each_member's_sign": {"agree": 5, "disagree": 0}, "on_each_pair's_order": {"agree": 10, "disagree": 0}, "mean_difference": 1.2, "mean_absolute_difference_as_percent_of_the_mean_size": 3.1, "mean_absolute_difference_in_changes_between_members_as_percent_of_their_mean_size": 5.8}}}]}